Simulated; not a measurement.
{"film": "amorphous In–Ga–Zn oxide (In:Ga:Zn = 2:1:3)", "defect": "one added H", "method": "Plane-wave PAW DFT in VASP 6.6.1, with the potentials In_d, Ga_d_GW, Zn, O and H, at 450 eV, in a periodic amorphous cell of about 72 metal atoms, made self-consistent at the one k-point (¼, ¼, ¼). Each run begins with a rough one in PBEsol, which in a charged cell gives a BRMIX warning, as it starts from neutral atoms. Every run is a single point at a structure that r²SCAN relaxed in our DFT code, in a cell that a learned potential had quenched. A defect's structure is a minimum from a search about one site. It needn't be the lowest there, nor its charge the stable one. The cell has one defect for about 100 O, and a uniform background cancels any charge. Its O are matched to the perfect film's by the least movement, which also names any vacant site, and a distance from the defect is from the nearest of that site and its H. r²SCAN and LAK are meta-GGAs, and HSE06 is a screened hybrid. A shift is a core electron's binding energy, as XPS sees it, less its element's mean in the perfect cell. An initial-state shift has no hole, and is that of the depth of r²SCAN's 1s level, for the metals too. A shift with the hole comes from the cost in total energy of taking an electron from one atom's O 1s, In 3d, Ga 2p or Zn 2p shell and out of the cell, while the valence electrons relax, without spin, and the atoms and the other core electrons are held. That cost less the 1s level's depth is set against its mean over eight O, or two atoms of that metal, drawn at random from the perfect cell, and the difference is added to the initial-state shift. A defect's cell is aligned with the perfect one on the levels of the half of the atoms that lie furthest from the defect. The atoms described are any hydroxyl's O, the nearest metal to any H on metal and, where electrons are trapped, the nearby metal or pair of metals whose spheres gain most s electrons in r²SCAN. Beside an H, those must also match the metals that hold the electrons in our DFT code. If that leaves no O or no metal, the most changed one is added, which is that within 4 Å whose 1s level the defect moves most, up or down. In, Ga and Zn count as bonded to O within 2.65, 2.35 and 2.5 Å, and to H within 2.45, 2.2 and 2.25, and H to O within 1.3.", "film's_making": "The film is modelled by 7 cubic, periodic and stoichiometric cells of 162 atoms, with no surface and no hydrogen of their own. A learned potential cooled each from a melt, at 10 K/ps from 1,900 to 700 K, at no pressure. 3 more of this film's cells were dropped for beginning to crystallise. r²SCAN relaxed the cells to zero pressure, though a cube keeps a shear stress of about 1 GPa, and aged them: it put a vacancy (neutral, and +2) or a proton at each O, or a hydride beside each metal atom, relaxed, undid that and relaxed again, and kept any form that was over 0.04 eV lower with no O–O or metal–metal bond. A wider search can still find lower ones. A sputtered or ALD film isn't made so, and its structure may differ.", "known_errors": "An initial-state shift can have the wrong sign beside a defect: in our first 450 or so defects, r²SCAN's hole added 0.4 to 1.0 eV at a hydroxyl, and took 0.3 to 1.0 eV from a metal with trapped electrons, 0.2 ± 0.1 from a hydride's metal and 0.1 ± 0.2 from an O beside a vacancy. Beside a charged defect that was alone, with no free carriers, the shifts would be roughly 0.2 eV higher for each positive charge and lower for each negative one, which can be 100% of them, and that isn't added. The few drawn atoms leave the zero of the shifts with a hole unsure by about 0.04 eV, or 8% of a shift of 0.5 eV. In five defects' cells, a cutoff of 600 eV or four k-points moved r²SCAN's shifts by at most 0.01 eV, or 2% of their mean size. Between gases, such shifts were within about 5% of those of PySCF with all electrons, though each metal had only two or three gases. No larger cell was tried, and no second code has repeated a film.", "lab_check": "Against hydroxyls' measured O 1s shifts in eight crystalline hydroxides and oxyhydroxides, r²SCAN's were 14% (0.16 eV) off on average, mostly too small, which passes our bar of 25%. LAK's and HSE06's were 12% off. In amorphous InGaZnO₄, ZnGa₂O₄ and ZnAl₂O₄, seven separations of O 1s from a metal's line, less the same in that metal's own oxide, were 92% (0.23 eV) off in r²SCAN, which misses that bar, though the sources themselves scatter by 0.1 to 0.3 eV. The shifts of metal–metal bonds in GaSe and InSe had the right sign and were 33% too small, but are too few for a test. No shift at a vacancy or a hydride was checked.", "series": "XPS shifts: added H atoms in amorphous In–Ga–Zn oxide (In:Ga:Zn = 2:1:3)", "cell": {"name": "cell 5, site 73", "atoms_with_no_defect": "In24 Ga12 Zn36 O90", "side_Å": 12.71, "film's_density_g/cm³": 6.06}, "charge": "−1", "hydrogen_is": "a hydroxyl", "atoms_within_4_Å_of_the_defect_or_described_below,_by_their_numbers_in_this_cell,_xyz_in_Å": "H 162: 0.00 0.00 0.00; O 90: -0.73 0.47 -0.47; O 102: 1.58 -0.41 0.47; Zn 59: -0.17 0.62 -2.34; Zn 46: 2.04 1.29 -0.43; Ga 30: -2.51 0.02 -0.02; In 6: -0.54 -1.53 2.31; O 74: -2.18 -0.38 1.80; Ga 34: 2.03 0.30 2.15; O 77: 1.28 1.84 -2.03; O 115: 1.59 2.03 1.63; O 73: -1.20 -2.67 -1.47; O 101: -2.69 -0.28 -2.04; O 131: 0.85 -0.38 3.35; O 128: 1.02 -2.89 1.65; In 8: 2.56 -2.38 0.37; O 110: 0.59 -0.80 -3.42; In 19: -0.24 3.28 1.43; O 88: -1.05 3.55 -0.41; O 140: -1.63 2.28 2.55; Zn 70: -2.52 -2.94 -0.12; O 118: -3.50 1.66 0.09; O 86: 1.85 -3.08 -1.49; Zn 58: 2.26 -1.66 -2.79; Zn 62: 0.31 3.58 -1.69; In 10: 4.51 -0.50 0.00", "about_this_form": ["Its H is bonded as at charge +1, and metals nearby trap the two further electrons. Except in Ga-rich films with no In, such forms nearly always lie over their site's form at +1 in HSE06, even with the Fermi level at the conduction edge.", "The film doesn't go back once this defect is undone, so its changes include a lasting rearrangement."], "atoms": [{"line": "O 1s of atom 90", "is": "a hydroxyl's O", "neighbours_(and_how_many_O_each_metal_has)": "Ga at 1.89 Å (5 O), Zn at 1.95 Å (4 O); H at 0.985 Å", "from_the_defect_Å": 0.99, "in_the_perfect_film": "Ga at 1.92 Å (5 O), Zn at 2.03 Å (5 O), In at 2.13 Å (5 O)", "moved_from_there_Å": 0.57, "initial-state_shift_in_r²SCAN_eV": 0.29, "of_which_the_change_from_the_perfect_film_eV": 0.23, "shift_with_the_hole_eV": {"r²SCAN": 0.96, "LAK": 1.08, "HSE06": 0.95}}, {"line": "In 3d of atom 8", "is": "a metal with a share of the trapped electrons", "neighbours": "O at 2.07, 2.11, 2.21 and 2.64 Å; nearest metal In at 2.74 Å", "from_the_defect_Å": 3.52, "in_the_perfect_film": "O at 2.05, 2.08, 2.13, 2.18 and 2.20 Å; nearest metal Zn at 3.07 Å", "moved_from_there_Å": 2.09, "s_electrons_gained_in_r²SCAN": 0.13, "initial-state_shift_in_r²SCAN_eV": 0.42, "of_which_the_change_from_the_perfect_film_eV": 0.26, "shift_with_the_hole_eV": {"r²SCAN": -0.13, "LAK": -0.16, "HSE06": -0.14}}, {"line": "In 3d of atom 10", "is": "a metal with a share of the trapped electrons", "neighbours": "O at 2.06, 2.18 and 2.19 Å; nearest metal In at 2.74 Å", "from_the_defect_Å": 4.54, "in_the_perfect_film": "O at 2.04, 2.10, 2.10 and 2.12 Å; nearest metal Zn at 2.99 Å", "moved_from_there_Å": 0.36, "s_electrons_gained_in_r²SCAN": 0.12, "initial-state_shift_in_r²SCAN_eV": 0.54, "of_which_the_change_from_the_perfect_film_eV": -0.2, "shift_with_the_hole_eV": {"r²SCAN": -0.06, "LAK": -0.07, "HSE06": -0.08}}], "other_atoms_within_4_Å": {"columns": "the atom (and its neighbours), its distance from the defect in Å, its initial-state shift in r²SCAN, and the change in that from the perfect film, in eV", "rows": ["O 102 (InGaZn, was In2GaZn) 1.70 -0.04 -0.73", "Zn 59 (4 O, was 5 O) 2.43 -0.30 -0.07", "Zn 46 (4 O) 2.45 0.23 -0.08", "Ga 30 (5 O) 2.51 -0.01 -0.19", "In 6 (5 O) 2.83 0.06 0.09", "O 74 (In2Ga) 2.85 -0.80 -0.07", "Ga 34 (4 O) 2.97 -0.09 -0.26", "O 77 (Zn4) 3.03 -0.03 0.03", "O 115 (In2GaZn) 3.05 0.34 -0.14", "O 73 (In2Zn, was In3Zn) 3.27 -0.72 -0.98", "O 101 (In2GaZn, was In2GaZn2) 3.39 -0.06 -0.19", "O 131 (InGaZn) 3.48 -0.02 -0.22", "O 128 (In2Zn2) 3.48 -0.06 -0.12", "O 110 (In2Zn2) 3.56 -0.01 -0.01", "In 19 (5 O) 3.59 -0.24 0.00", "O 88 (InZn2) 3.73 -0.38 -0.10", "O 140 (In2Zn) 3.79 -0.75 0.01", "Zn 70 (4 O) 3.88 -0.31 -0.29", "O 118 (GaZn3) 3.88 0.47 -0.04", "O 86 (In2GaZn, was InGaZn) 3.89 0.27 0.20", "Zn 58 (4 O) 3.95 0.21 -0.06", "Zn 62 (4 O) 3.98 -0.10 0.00"]}, "initial-state_shifts_in_r²SCAN_of_the_cell's_89_O_other_than_a_hydroxyl's": {"mean_change_from_the_perfect_film_of_the_13_within_4_Å_eV": -0.18, "greatest_eV": {"here": 0.65, "at_the_same_sites_in_the_perfect_film": 0.69}, "number_over_+0.8_eV": {"here": 0, "at_the_same_sites_in_the_perfect_film": 0}}, "rough_addition_to_the_shifts_beside_the_defect_if_it_were_alone,_with_no_background_or_free_carriers,_as_a_point_charge_in_the_film's_calculated_static_permittivity_eV": -0.19, "mean_seconds_for_one_hole_on_16_vCPUs,_with_the_last_two_starting_from_r²SCAN's_orbitals": {"the start in PBEsol": 368, "r²SCAN": 557, "LAK": 674, "HSE06": 3539}, "run_times": ["r²SCAN ground state, with core levels and field gradients, in VASP, 2 runs (162 to 163 atoms): 600 to 707 s each on 16 vCPUs (AMD EPYC).", "single points with a core hole in r²SCAN, then LAK, then HSE06, in VASP, 3 runs (163 atoms): 2,756 to 8,177 s each on 16 vCPUs (AMD EPYC, Intel Xeon).", "LAK ground state, with core levels and field gradients, in VASP (163 atoms): 950 s on 16 vCPUs (Intel Xeon).", "HSE06 ground state, with core levels and field gradients, in VASP (163 atoms): 3,975 s on 16 vCPUs (AMD EPYC)."]}